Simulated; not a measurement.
{"formula": "CrNiRhIr", "space_group": "Pmm2", "property": "Bader charges", "method": {"name": "r²SCAN, with Bader's analysis of the density", "program": "our DFT code", "known_error": "In our tests on over 100 crystals, our DFT code's and VASP's mean charges of an element differed by 0.01 e in the median, and by about 0.3 e at most, in perchlorates, where our DFT code's match a calculation with all the electrons."}, "notes": ["A Bader charge is not an oxidation state: in a salt it's usually smaller, and in an alloy it also counts how the atoms share the space.", "Our own script averages the atoms' charges, and gives any maximum of the density on a bond between two like atoms of a non-metal or metalloid to those atoms.", "Electrons between the atoms, as in an electride, count as an atom's unless the density has a maximum there.", "The values leave out spin–orbit coupling.", "The remaining notes are on the crystal's structure and ground state.", "r²SCAN puts the magnetic metals Cr, Fe and Co too low in energy beside many of their compounds, so one that has been made can seem unstable, most of all where that element is among its competing phases.", "r²SCAN can give a metal moments that are too large, or that the real one lacks, and can choose the wrong order."], "caution": "The crystal's structure or ground state is in some doubt; see the notes after the results.", "values": {"mean_charges_e": {"Cr": 0.99, "Ni": 0.18, "Rh": -0.45, "Ir": -0.71}, "mean_basin_volumes_Å3": {"Cr": 9.4, "Ni": 10.3, "Rh": 15.2, "Ir": 16.7}}, "structure": {"cell": {"a": 2.706, "b": 3.564, "c": 5.349}, "sites": [["Cr", "1a", 0, 0, 0], ["Ni", "1a", 0, 0, 0.4957], ["Rh", "1d", 0.5, 0.5, 0.7412], ["Ir", "1d", 0.5, 0.5, 0.2485]], "relaxed_in": "r²SCAN", "starting_structure": "a calculated one from the Alexandria database"}, "ground_state": {"method": "r²SCAN", "program": "our DFT code", "energy_above_hull_meV_per_atom": 77, "magnetic_order": "ferrimagnetic", "kind_of_order_is_decided_in_this_method": false}, "notes_on_the_results": {"notes": ["The remaining notes are on the crystal's structure and ground state.", "The magnetic order is undecided, since the lowest states are too close to rank with confidence."]}, "run_times": {"this_property": ["Our DFT code, r²SCAN single point with Bader charges (4 atoms, 4,608 k-points, spin-polarised): 94 s on 16 vCPUs (Intel Xeon)."]}}